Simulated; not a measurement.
{"formula": "TlCdVF6", "space_group": "Imma", "property": "orbital make-up of the electronic states", "method": {"name": "r²SCAN+U (U = 1 eV on V), with Löwdin's projections of the states", "program": "our DFT code", "known_error": "In our tests on eleven compounds of Cr to Ni, VASP's U, which acts on other orbitals than our DFT code's, gave the d states 1 to 9 points more of the valence edge, in one made the lowest empty state another band's, and moved the d states' centre up by up to 0.4 eV and the anion's p down by up to 0.6 in the five where those were compared, while another choice of orbitals often changes a share by 10 to 60% of itself."}, "notes": ["Our DFT code projects the states on free atoms' orbitals, made orthogonal by Löwdin's method, and our own script averages over energy, so counts and shares are approximate.", "A shell's centre is the mean energy of the middle 80% of its filled states, over all its element's atoms, and its marks are the means around their 10% and 90% points. Its count includes its share of the bonds, so a formally empty shell has one too.", "What a shell has below the lowest energy that is counted, as in the 2s bands of N, O and F, is left out, so its count can be short.", "In our tests against measurement (in arXiv:1505.05245 and arXiv:2007.11150), r²SCAN put the d states of Zn and Cd 1.6 to 3.2 eV too high.", "Energies are from the valence-band top, and states are counted down to −12 eV, or −17 for Tl 6s and Cd 4d. A shell may have gaps between its marks, so its centre is a mean and needn't be a level. Weight in a distant band can pull a mark far out, and the centre too.", "The U lowers the filled states of the shell that it acts on and raises the empty ones, so these figures depend on its size.", "The shares of the highest filled and the lowest empty state are means over any states that are degenerate with them. Those within 0.3 eV can differ, since a flatter band nearby can outweigh that state.", "The rest of the states lies in shells that aren't named, such as most elements' outer s, or in no orbital, as between the atoms. Most metals' empty p shells aren't projected on, so their neighbours' counts and shares take in part of that weight.", "These states are calculated without spin–orbit coupling, which would split Tl 6p.", "The remaining notes are on the crystal's structure and ground state.", "In our tests on five chlorides and bromides, the gap in r²SCAN with a U was up to 1.5 eV too narrow. We have tested no fluoride, whose gap may be several eV too narrow.", "r²SCAN+U can choose the wrong magnetic order, or give one to a crystal that really has none."], "caution": "The crystal's structure or ground state is in some doubt; see the notes after the results.", "structure": {"cell": {"a": 7.371, "b": 7.426, "c": 10.153}, "sites": [["Tl", "4e", 0, 0.25, 0.6479], ["Cd", "4c", 0.25, 0.25, 0.25], ["V", "4a", 0, 0, 0], ["F", "4e", 0, 0.25, 0.3594], ["F", "4e", 0, 0.25, 1.0655], ["F", "16j", 0.1833, -0.0255, 0.1314]], "relaxed_in": "r²SCAN+U (U = 1 eV on V)", "starting_structure": "a calculated one from the Alexandria database"}, "values": {"filled_shells": {"Tl 6s": {"electrons_per_atom": 1.9, "centre_eV": -3.44, "lower_mark_eV": -6.0, "upper_mark_eV": -2.3}, "Tl 6p": {"electrons_per_atom": 0.3, "centre_eV": -4.83, "lower_mark_eV": -6.3, "upper_mark_eV": -3.5}, "Cd 4d": {"electrons_per_atom": 10.0, "centre_eV": -7.77, "lower_mark_eV": -8.2, "upper_mark_eV": -5.7}, "V 3d": {"electrons_per_atom": 2.9, "centre_eV": -2.42, "lower_mark_eV": -6.5, "upper_mark_eV": -0.1}, "F 2p": {"electrons_per_atom": 5.7, "centre_eV": -4.75, "lower_mark_eV": -6.7, "upper_mark_eV": -3.5}}, "shares_within_0.3_eV_of_the_valence_band_top_percent": {"V 3d": 81, "F 2p": 16, "the rest": 3}, "shares_within_0.3_eV_of_the_conduction_band_bottom_percent": {"V 3d": 86, "F 2p": 11, "Tl 6p": 1, "the rest": 1}, "shares_of_the_highest_filled_state_percent": {"V 3d": 80, "F 2p": 17, "the rest": 3}, "shares_of_the_lowest_empty_state_percent": {"V 3d": 86, "F 2p": 11, "Tl 6p": 2, "the rest": 1}}, "ground_state": {"method": "r²SCAN+U", "program": "our DFT code", "energy_above_hull_meV_per_atom": 32, "magnetic_order": "antiferromagnetic", "kind_of_order_is_decided_in_this_method": false}, "notes_on_the_results": {"notes": ["The remaining notes are on the crystal's structure and ground state.", "The crystal's relaxation moved far from the starting structure.", "The magnetic order is undecided, since the lowest states are too close to rank with confidence.", "The gap depends on the order: in r²SCAN+U and on the same k-points, another state, with a net moment of 2.0 μB per formula unit, has a gap that is 0.07 eV narrower.", "The electrons with a U may settle in several states, and this is the lowest that a search found in this cell."]}, "run_times": {"this_property": ["Our DFT code, r²SCAN+U single point with density of states (36 atoms, 48 k-points, 384-point k-mesh for the density of states, spin-polarised): 6.4 min on 16 vCPUs (Intel Xeon)."]}}